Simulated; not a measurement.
{"formula": "Sc4InGaO", "space_group": "Cmcm", "property": "plasma frequency and Fermi velocity", "method": {"name": "r²SCAN", "program": "The DFT code and BoltzTraP2 26.3.1", "known_error": "In our tests on 28 metals, its plasma frequencies missed the measured ones by 13% in the median and were mostly too high, most of all in the magnets Fe and FeSn, at 1.7 and 2.6 times the measured."}, "notes": ["BoltzTraP2 interpolated the bands from 360 irreducible k-points. The sums over the Fermi surface are at 300 K, without spin–orbit coupling. The plasma frequency is Drude's, unscreened. All electrons are taken to have one mean free path λ, which isn't calculated. Correlations that make electrons heavier are left out."], "caution": "Some of these results are doubtful; see the notes after them.", "values": {"plasma_frequency_eV": 1.34, "rms_fermi_velocity_1e5_m_per_s": 2.74, "resistivity_times_mean_free_path_1e-16_ohm_m2": 80.8, "lowest_plasma_frequency_eV": 1.29, "highest_plasma_frequency_eV": 1.4, "resistivity_times_mean_free_path_along_best_axis_1e-16_ohm_m2": 78.8, "resistivity_times_mean_free_path_along_worst_axis_1e-16_ohm_m2": 82.0}, "structure": {"cell": {"a": 6.028, "b": 15.002, "c": 6.035}, "sites": [["Sc", "4c", 0, 0.0793, 0.25], ["Sc", "4c", 0, 0.4102, 0.25], ["Sc", "8d", 0.25, 0.25, 0], ["In", "4c", 0, 0.6068, 0.25], ["Ga", "4c", 0, 0.885, 0.25], ["O", "4c", 0, 0.2519, 0.25]], "relaxed_in": "r²SCAN", "starting_structure": "a calculated one from the Alexandria database"}, "ground_state": {"method": "r²SCAN", "program": "dft", "energy_above_hull_meV_per_atom": 63, "magnetic_order": "none"}, "notes_on_the_results": {"notes": ["The plasma frequency is 1.40 eV along b, 1.34 along a and 1.29 along c, with a root mean square of 1.34. On their own k-mesh, these sums have 0.18 states per eV and atom at the Fermi level.", "The resistivity times λ is 78.8 × 10⁻¹⁶ Ω m² along a, 81.6 along b and 82.0 along c, with a harmonic mean of 80.8.", "In this method it has few carriers, whose number rests on a slight overlap of the bands, so these figures are only rough.", "The remaining notes are on the crystal's structure and ground state.", "The ground state's bands, in r²SCAN, touch or overlap only slightly, and that functional can close a real gap."]}, "run_times": {"this_property": ["r²SCAN single point with band energies, 5 runs (14 atoms, 160 k-points): from 18 s (bands at 150 k-points) to 66 s (bands at 320 k-points) on 16 vCPUs, summing to 3.2 min.", "BoltzTraP2, band interpolation and Boltzmann transport, 3 runs (14 atoms, 6 bands): from 4 s (60 irreducible k-points) to 4 s (360 irreducible k-points) on 4 vCPUs (AMD EPYC), summing to 12 s.", "Together these used 53 vCPU-minutes."]}}